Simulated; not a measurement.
{"formula": "Zr4AgZn5", "space_group": "P4/mmm", "property": "Bader charges", "method": {"name": "r²SCAN, with Bader's analysis of the density", "program": "our DFT code", "known_error": "In our tests on over 100 crystals, our DFT code's and VASP's mean charges of an element differed by 0.01 e in the median, and by about 0.3 e at most, in perchlorates, where our DFT code's match a calculation with all the electrons."}, "notes": ["Sites are numbered by element in the order of the structure's list, and are given only where an element's atoms differ by 0.05 e or more.", "A Bader charge is not an oxidation state: in a salt it's usually smaller, and in an alloy it also counts how the atoms share the space.", "Our own script averages the atoms' charges, and gives any maximum of the density on a bond between two like atoms of a non-metal or metalloid to those atoms.", "Electrons between the atoms, as in an electride, count as an atom's unless the density has a maximum there."], "values": {"mean_charges_e": {"Zr": 1.08, "Ag": -0.41, "Zn": -0.78}, "charges_of_unlike_sites_e": {"Zn1": -1.08, "Zn2": -0.37, "Zn3": -1.05}, "mean_basin_volumes_Å3": {"Zr": 16.9, "Ag": 18.8, "Zn": 18.3}}, "structure": {"cell": {"a": 3.261, "c": 16.723}, "sites": [["Zr", "2g", 0, 0, 0.1923], ["Zr", "2g", 0, 0, 0.3986], ["Ag", "1a", 0, 0, 0], ["Zn", "1d", 0.5, 0.5, 0.5], ["Zn", "2h", 0.5, 0.5, 0.088], ["Zn", "2h", 0.5, 0.5, 0.297]], "relaxed_in": "r²SCAN", "starting_structure": "a calculated one from the Alexandria database"}, "ground_state": {"method": "r²SCAN", "program": "our DFT code", "energy_above_hull_meV_per_atom": 64, "magnetic_order": "none"}, "run_times": {"this_property": ["Our DFT code, r²SCAN single point with Bader charges (10 atoms, 484 k-points): 26 s on 4 vCPUs (AMD EPYC)."]}}